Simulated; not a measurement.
{"formula": "Zr6IrSn", "space_group": "Pm-3", "property": "plasma frequency and Fermi velocity", "method": {"name": "r²SCAN", "program": "The DFT code and BoltzTraP2 26.3.1", "known_error": "In our tests on 28 metals, its plasma frequencies missed the measured ones by 13% in the median and were mostly too high, most of all in the magnets Fe and FeSn, at 1.7 and 2.6 times the measured."}, "notes": ["BoltzTraP2 interpolated the bands from 195 irreducible k-points. The sums over the Fermi surface are at 300 K, without spin–orbit coupling. The plasma frequency is Drude's, unscreened. All electrons are taken to have one mean free path λ, which isn't calculated. Correlations that make electrons heavier are left out.", "These are the figures of the magnetic order that is given, and can change much with that order."], "caution": "The crystal's structure or ground state is in some doubt; see the notes after the results.", "structure": {"cell": {"a": 5.512}, "sites": [["Zr", "6f", 0.2393, 0, 0.5], ["Ir", "1a", 0, 0, 0], ["Sn", "1b", 0.5, 0.5, 0.5]], "relaxed_in": "r²SCAN", "starting_structure": "a calculated one from the Alexandria database"}, "values": {"plasma_frequency_eV": 3.12, "rms_fermi_velocity_1e5_m_per_s": 2.51, "resistivity_times_mean_free_path_1e-16_ohm_m2": 14.1, "spin_polarisation_of_current_percent": 2}, "ground_state": {"method": "r²SCAN", "program": "dft", "energy_above_hull_meV_per_atom": 74, "magnetic_order": "ferromagnetic", "kind_of_order_is_decided_in_this_method": false}, "notes_on_the_results": {"notes": ["The mean plasma frequency is 2.23 eV for the majority spin and 2.18 eV for the minority spin, which add in squares. In these sums the two spins have 0.58 and 0.66 states per eV and atom, with root-mean-square velocities of 2.62 and 2.41 × 10⁵ m/s. With one relaxation time, the current's spin polarisation is 2%, in favour of the majority spin.", "The remaining notes are on the crystal's structure and ground state.", "The magnetic order is undecided, since the lowest states are too close to rank with confidence. DFT often gives a metal weak moments that the real one lacks, so this one's may not be real."]}, "run_times": {"this_property": ["r²SCAN single point with band energies, 5 runs (8 atoms, 9×9×9 k-mesh, spin-polarised): from 12 s (bands at 35 k-points) to 26 s (bands at 320 k-points) on 16 vCPUs, summing to 87 s.", "BoltzTraP2, band interpolation and Boltzmann transport, 3 runs (8 atoms, 18 bands): from 4 s (35 irreducible k-points) to 6 s (195 irreducible k-points) on 4 vCPUs (Intel Xeon), summing to 14 s.", "Together these used 24 vCPU-minutes."]}}